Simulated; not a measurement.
{"guest": "I", "face": "tetragonal MoSi₂(110)", "about": "I in place of Si, from the face inwards. That bears on whether it gathers at the face of a growing film of MoSi2, or is buried in it. The face was cut from the crystal with a = 3.22, c = 7.87 Å, with Mo and Si outermost.", "method": "Plane-wave PAW DFT in VASP 6.6.1, with its usual datasets at 450 eV. rev-vdW-DF2 made the structures, from the proposals of the learned potential PET-MAD. RPBE, BEEF-vdW and r²SCAN+rVV10 are single points on those, with all lengths scaled to each one's own lattice. The face is an ideal one, in a small cell with no other defect, and energies are electronic unless they say otherwise. The slab is Mo18Si36, 11.4 Å thick with its lowest 18 atoms held, in a cell of 0.54 nm² by 24.9 Å. Its k-mesh is 3×3 for structures and 5×5 for energies, which are extrapolated from a Gaussian smearing of 0.2 eV, and have a dipole correction. The slab's runs have no spin, and each state was tested for a magnet from one start in rev-vdW-DF2. Against rev-vdW-DF2's, lengths are +0.5% in RPBE, +0.0% in BEEF-vdW, -0.5% in r²SCAN+rVV10. The guest is counted from HI less ½ H2, in the gas, and the atom that it replaces from solid Si, which needn't be in equilibrium with this compound.", "search": "One Si atom was replaced in each of 3 of its planes. At each site, PET-MAD relaxed 32 starts up to 1.5 Å off the site, and DFT the lowest one or two that stayed within 2.4 Å of it and left the other atoms on theirs. Any structure in which whole planes of the film had slid was set aside, even if lower, since these values are for the unfaulted film. The guest may be lower between the atoms, on top of the face, or where a neighbour has filled the site, none of which is sought here, and nor is any barrier.", "known_errors": ["Our check against measurements, mostly quoted ones, had only lone atoms in pure metals, with no halogen and only two on a lattice site. It added the interstitials' zero-point energies. For the deepest H's energy against the enthalpy of solution in the bulk, in 14 cases (H), rev-vdW-DF2 was off by a mean 0.11 eV (24% of their mean size), and by 21% in the changes between them, which met our mark. The first figure is 42% in RPBE, 52% in BEEF-vdW and 23% in r²SCAN+rVV10. For the face's state against the deepest, beside the enthalpy of segregation, in 15 cases (C, S, Si and H), rev-vdW-DF2 was off by a mean 0.29 eV (23% of their mean size), and by 56% in the changes between them, which missed our mark. The first figure is 25% in RPBE, 25% in BEEF-vdW and 30% in r²SCAN+rVV10. Those on a lattice site were off by 0.70 eV (50%) and 0.75 eV (79%), against measurements that we had marked beforehand as weak.", "In random samples, the differences between a case's states and tops moved by a mean 0.01 eV (1% of their mean size) and at most 0.10 eV, in 174 cases, with two more k-points each way in rev-vdW-DF2. Lone atoms' formation energies then moved by a mean 0.01 eV (1% of their mean size) and at most 0.14 eV, in 171 cases. The Bader charges' grid wasn't tested.", "Our DFT code, a second code with its own datasets, differed on the energies between states and tops by a mean 0.02 eV (1% of their mean size) and at most 0.14 eV, in 122 cases, and in r²SCAN+rVV10 by a mean 0.02 eV (1% of their mean size) and at most 0.15 eV, in 122 cases. It didn't repeat the formation energies.", "On lattice sites, a larger slab moved those differences in rev-vdW-DF2 by a mean 0.11 eV (13% of their mean size) and at most 0.53 eV, in 18 cases, and the formation energies by a mean 0.09 eV (5% of their mean size) and at most 0.59 eV, in 20 cases.", "Between the atoms, a larger slab moved those differences in rev-vdW-DF2 by a mean 0.08 eV (4% of their mean size) and at most 0.37 eV, in 9 cases, and the formation energies by a mean 0.05 eV (4% of their mean size) and at most 0.20 eV, in 9 cases.", "With three times the starts, on the same potential, 1 of 119 states and 1 of 15 tops were new or over 0.05 eV lower."], "sites": [{"site_under_the_outermost_atoms_Å": 0.0, "the_guest_lies": "beside or over the vacancy, rather than in it", "formation_energy_eV": {"rev-vdW-DF2": -0.92, "RPBE": -0.42, "BEEF-vdW": -0.84, "r²SCAN+rVV10": -0.94, "range": "0.52 eV, 67% of their mean size", "signs": "agree"}, "energy_over_that_at_4.5_Å_eV": {"rev-vdW-DF2": -5.18, "RPBE": -5.51, "BEEF-vdW": -5.62, "r²SCAN+rVV10": -5.83, "range": "0.65 eV, 12% of their mean size", "signs": "agree"}, "in_rev-vdW-DF2": {"move_off_the_site_Å": 2.3, "height_over_the_clean_face's_outermost_atoms_Å": 2.03, "nearest_neighbours_Å": {"Si": [2.76], "Mo": [3.05, 3.05]}, "bader_charge_e": -0.4, "largest_move_of_a_film_atom_Å": 0.25, "it_and_its_neighbours_Å": "I 0.00 0.00 2.03; Si 0.80 -1.38 -0.22; Mo -1.84 -1.24 -0.06; Mo 2.00 0.97 -0.06"}}, {"site_under_the_outermost_atoms_Å": 2.3, "the_guest_lies": "in the site", "formation_energy_eV": {"rev-vdW-DF2": 3.85, "RPBE": 4.71, "BEEF-vdW": 4.4, "r²SCAN+rVV10": 4.49, "range": "0.86 eV, 20% of their mean size", "signs": "agree"}, "energy_over_that_at_4.5_Å_eV": {"rev-vdW-DF2": -0.41, "RPBE": -0.38, "BEEF-vdW": -0.38, "r²SCAN+rVV10": -0.39, "range": "0.03 eV, 8% of their mean size", "signs": "agree"}, "in_rev-vdW-DF2": {"move_off_the_site_Å": 0.11, "height_over_the_clean_face's_outermost_atoms_Å": -2.16, "nearest_neighbours_Å": {"Mo": [2.56, 2.63, 2.65, 2.65, 2.76], "Si": [2.75, 2.75, 2.76, 2.83, 2.98]}, "bader_charge_e": -0.29, "largest_move_of_a_film_atom_Å": 0.48, "it_and_its_neighbours_Å": "I 0.00 0.00 -2.16; Mo 0.71 -1.22 -0.03; Mo -1.31 2.28 -2.29; Mo 2.64 -0.04 -2.29; Mo -1.29 -2.31 -2.29; Si 1.42 2.35 -2.21; Si -2.75 -0.05 -2.21; Mo 0.67 -1.17 -4.56; Si 1.38 -2.39 -2.18; Si -0.67 1.16 -4.65; Si -0.70 1.22 0.47"}}, {"site_under_the_outermost_atoms_Å": 4.5, "the_guest_lies": "in the site", "formation_energy_eV": {"rev-vdW-DF2": 4.26, "RPBE": 5.09, "BEEF-vdW": 4.78, "r²SCAN+rVV10": 4.88, "range": "0.83 eV, 17% of their mean size", "signs": "agree"}, "in_rev-vdW-DF2": {"move_off_the_site_Å": 0.06, "height_over_the_clean_face's_outermost_atoms_Å": -4.49, "nearest_neighbours_Å": {"Mo": [2.64, 2.64, 2.65, 2.65, 2.7], "Si": [2.75, 2.75, 2.75, 2.8, 2.82]}, "bader_charge_e": -0.29, "largest_move_of_a_film_atom_Å": 0.25, "it_and_its_neighbours_Å": "I 0.00 0.00 -4.49; Mo -1.32 2.28 -4.53; Mo 0.67 -1.17 -2.22; Mo 2.65 -0.02 -4.53; Mo -1.31 -2.30 -4.53; Mo 0.67 -1.16 -6.83; Si 1.40 2.36 -4.50; Si -2.75 -0.03 -4.50; Si 1.38 -2.39 -4.47; Si -0.68 1.18 -6.93; Si -0.67 1.16 -2.01"}}], "run_times": ["rev-vdW-DF2 single points on a crystal at several volumes in VASP, 2 runs (2 to 3 atoms): 395 to 444 s each on 16 vCPUs (AMD EPYC).", "RPBE single points on a crystal at several volumes in VASP, 2 runs (2 to 3 atoms): 23 to 72 s each on 16 vCPUs (AMD EPYC).", "BEEF-vdW single points on a crystal at several volumes in VASP, 2 runs (2 to 3 atoms): 395 to 454 s each on 16 vCPUs (AMD EPYC).", "r²SCAN+rVV10 single points on a crystal at several volumes in VASP, 2 runs (2 to 3 atoms): 367 to 568 s each on 16 vCPUs (AMD EPYC).", "a search with the learned potential PET-MAD, 4 runs (54 atoms): 29 to 63 s each on 16 vCPUs (AMD EPYC, Intel Xeon).", "rev-vdW-DF2 relaxation of a slab in VASP, with the learned potential PET-MAD choosing the steps, 5 runs (54 atoms): 353 to 593 s each on 16 vCPUs (AMD EPYC, Intel Xeon).", "rev-vdW-DF2 single point on a slab in VASP, with Bader's charges by critic2, 4 runs (54 atoms): 416 to 802 s each on 16 vCPUs (AMD EPYC).", "RPBE, BEEF-vdW and r²SCAN+rVV10 single points on a slab in VASP, 4 runs (54 atoms): 1,998 to 2,159 s each on 16 vCPUs (AMD EPYC, Intel Xeon).", "rev-vdW-DF2 test for spin in VASP, 4 runs (54 atoms): 1,045 to 7,792 s each on 16 vCPUs (AMD EPYC).", "rev-vdW-DF2 relaxation of a molecule, and its single points in four functionals, in VASP, 2 runs (2 atoms): 132 to 291 s each on 16 vCPUs (AMD EPYC, Intel Xeon)."]}